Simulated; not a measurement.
{"formula": "K2ThPuSe4", "space_group": "P2/m", "property": "magnetic ground state among collinear orders", "method": {"name": "r²SCAN+rVV10", "program": "dft", "known_error": "On compounds of Ce, Yb and the actinides in our tests, it told rightly whether a magnet has a net moment or is an antiferromagnet in 29 of 41, and gave moments to 30 of 43 that have no magnetic order."}, "notes": ["The moments are spins alone, and a site's is that within a sphere whose radius is about 0.4 of its atom's shortest bond.", "A label such as Se2 counts that element's sites, in the structure's order.", "The values with spin–orbit coupling rest on a further run, with no atom moved and the spins started along c. All the others leave it out. A small change in an actinide's spin doesn't show that the coupling matters little.", "A partly filled 5f shell has several states in r²SCAN, and a calculation can end in one that is up to 0.1 eV per atom above the lowest, with another gap and another ranking of the magnetic orders. In our tests, r²SCAN's volumes for metals with moments on plutonium ran from 6% too small to 10% too large.", "The moments on plutonium are the spins alone, without the orbital moment, which opposes the spin and is usually as large or larger. The real moments on plutonium, and their order, may be quite different, and in many such metals they vanish. With five 5f electrons plutonium's real moment is about 1 μB at most, and with six it is zero, so a larger spin here doesn't mean a larger real moment.", "DFT can miss strong correlation in the 5f bands of plutonium, so the real states at the Fermi level may be quite different.", "r²SCAN+rVV10 can give a metal moments that are too large, or that the real one lacks, and can choose the wrong order."], "caution": "Some of these results are doubtful; see the notes after them.", "values": {"magnetic_order": "antiferromagnetic", "kind_of_order_is_decided_in_this_method": false, "net_moment_μB_per_formula_unit": 0.0, "site_moments_μB": {"Th": [0.12, -0.12], "Pu": [5.2, -5.2], "Se2": [0.04, -0.04]}, "with_spin_orbit": {"sizes_of_spin_moments_μB": {"Pu": 5.0}}, "without_it_on_the_same_k_points": {"sizes_of_spin_moments_μB": {"Pu": 5.2}}, "list_of_orders": [{"order": "parallel spins", "energy_meV_per_magnetic_atom": 0}, {"order": "the ground state's order (spins opposed in none of the Pu–Pu pairs at 4.29 Å, none at 7.45 Å and all at 7.96 Å)", "energy_meV_per_magnetic_atom": 0.7}, {"order": "spins opposed in none of the Pu–Pu pairs at 4.29 Å, all at 7.45 Å and none at 7.96 Å", "energy_meV_per_magnetic_atom": 3.7}, {"order": "spins opposed in none of the Pu–Pu pairs at 4.29 Å, all at 7.45 Å and all at 7.96 Å", "energy_meV_per_magnetic_atom": 4.6}, {"order": "spins opposed in all of the Pu–Pu pairs at 4.29 Å, all at 7.45 Å and all at 7.96 Å", "energy_meV_per_magnetic_atom": 39}]}, "structure": {"cell": {"a": 7.45, "b": 4.294, "c": 7.962, "beta": 107.99}, "sites": [["K", "1a", 0, 0, 0], ["K", "1e", 0.5, 0.5, 0], ["Th", "1f", 0, 0.5, 0.5], ["Pu", "1g", 0.5, 0, 0.5], ["Se", "2m", 0.2339, 0, 0.7156], ["Se", "2n", 0.2545, 0.5, 0.2862]], "relaxed_in": "r²SCAN+rVV10", "starting_structure": "a calculated one from the Alexandria database"}, "ground_state": {"method": "r²SCAN+rVV10", "program": "dft", "energy_above_hull_meV_per_atom": 30}, "notes_on_the_results": {"notes": ["By their coarse meshes of k-points, the list's energies can be several meV off.", "The magnetic order is undecided, since the lowest states are too close to rank with confidence. One of them has a net moment of 6.0 μB per formula unit, and the values are for another. Spins are parallel out to 7.45 Å, and opposed in all of the Pu–Pu pairs at 7.96 Å and in none at 8.60 Å. The spins form alternating (001) layers, 7.6 Å apart.", "This is the lowest state found from nine collinear starts. The list's distances and energies, per Pu, are from rougher runs with fewer k-points, on the structure relaxed from parallel spins. With the full k-points, and relaxed only where that promised a gain, this state lies 2.4 meV per Pu below parallel spins. Relaxing this order promised next to no gain, so its structure is the one to which the parallel start relaxed. The list leaves out further states, from +33 up.", "Spin–orbit coupling takes the ground state's density of states at the Fermi level from 0.31 to 0.66 per eV per atom. So large a change may come from a sharp peak, and is then unreliable."]}}